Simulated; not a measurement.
{"formula": "ZrAgZn", "space_group": "P6_3/mmc", "property": "relaxed structure and formation energy", "method": {"name": "r²SCAN", "program": "dft", "known_error": "On alloys and other crystals with few anions or none in our tests, it missed measured formation enthalpies by 0.05 eV per atom and volumes by 1.5% on average. Its competing phases and elements may have used any of our builds. Put on one zero, their energies agreed within 0.13 meV per atom in nine of ten, but about one magnetic run in fifty ended in another state."}, "notes": ["A learned potential took the relaxation's first steps, and DFT finished it. No distortion of lower symmetry was looked for, except any that an order of spins or orbitals brings, so the crystal may be unstable against one.", "The hull is built from a list of measured and predicted phases of these elements, in the same method. Most of those were relaxed by a learned potential and then loosely by DFT, which in a few left the potential's cell as it was.", "In our tests the cohesive energies of 22 transition metals missed by 0.4 eV per atom on average, and a compound carries its elements' errors in proportion.", "The states at the Fermi level are averaged over about 0.1 eV.", "The formation energy is relative to ω-Zr (lower in r²SCAN than its usual form), fcc Ag and hcp Zn.", "Our list of phases has no other structure of this formula, so none was compared."], "values": {"formation_energy_eV_per_atom": -0.187, "energy_above_hull_meV_per_atom": 41, "cohesive_energy_eV_per_atom": 3.53, "band_gap_eV": 0.0, "states_at_fermi_level_per_eV_per_atom": 0.46, "unenhanced_sommerfeld_coefficient_mJ_per_K2_per_mol_of_atoms": 1.09, "density_g_per_cm3": 8.31, "volume_Å3_per_atom": 17.62, "magnetic_order": "none", "dimensions_of_bonding": 3, "is_polar": false, "nearest_neighbours_Å": {"Ag–Zn": 2.67, "Zr–Zr": 2.86}, "neighbours": {"Zr": "2 Zr at 2.86 Å, 6 Ag at 3.03 Å and 6 Zn at 3.03 Å", "Ag": "5 Zn (3 at 2.67 and 2 at 2.86 Å) and 6 Zr at 3.03 Å", "Zn": "5 Ag (3 at 2.67 and 2 at 2.86 Å) and 6 Zr at 3.03 Å"}, "shortest_distances_of_other_pairs_Å": {"Ag–Ag": 3.91, "Zn–Zn": 3.91}, "lowest_mixture_of_other_formulas": [{"formula": "ZrZn2", "space_group": "Fd-3m", "share_of_atoms": 0.5, "formation_energy_eV_per_atom": -0.374, "structure_is_from": "the Materials Project"}, {"formula": "ZrAg", "space_group": "P4/nmm", "share_of_atoms": 0.333, "formation_energy_eV_per_atom": -0.123, "structure_is_from": "the Materials Project"}, {"formula": "Ag", "share_of_atoms": 0.167}], "energy_above_that_mixture_meV_per_atom": 41}, "structure": {"cell": {"a": 4.622, "c": 5.715}, "sites": [["Zr", "2a", 0, 0, 0], ["Ag", "2c", "1/3", "2/3", 0.25], ["Zn", "2d", "1/3", "2/3", 0.75]], "relaxed_in": "r²SCAN", "before_relaxation": {"source": "a calculated one from the Alexandria database", "space_group": "P6_3/mmc", "cell": {"a": 4.679, "c": 5.705}, "sites": [["Zr", "2a", 0, 0, 0], ["Ag", "2c", "1/3", "2/3", 0.25], ["Zn", "2d", "1/3", "2/3", 0.75]]}}, "notes_on_the_results": {"notes": ["The relaxed crystal is itself among the listed phases, one from Alexandria.", "No lower state came from starting with parallel or opposed spins."]}, "run_times": {"relaxation_and_ground_state": ["The learned potential PET-MAD, first guess at the structure, which DFT may not use (6 atoms): 9 s on 4 vCPUs (AMD EPYC).", "r²SCAN single point, 11 runs: from 5 s (6 atoms, 384 k-points, spin-polarised, light settings) to 67 s (12 atoms, 192 k-points, spin-polarised, light settings) on 4 vCPUs, summing to 3.5 min.", "r²SCAN relaxation, 2 runs (6 atoms): 9 s (1,089 k-points, 5 steps) and 11 s (448 k-points, 6 steps) on 4 vCPUs.", "r²SCAN single point with band energies (6 atoms, 567 k-points, bands at 176 k-points): 21 s on 4 vCPUs (Intel Xeon Platinum 8175M).", "Together these used 17 vCPU-minutes."]}}